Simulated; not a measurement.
{"formula": "Pt3In0.75Zn0.25", "space_group": "Pm-3m", "property": "random alloy", "of": {"alloy": "Pt3In1-xZnx", "x": 0.25}, "method": {"name": "r²SCAN on a special quasirandom cell of 64 atoms, at 0 K and without the entropy of mixing", "program": "The DFT code, and icet 4.0 for the arrangement", "known_error": "We have no test on such alloys, and in our tests on eight alloys of two metals, the mixing energy missed the measured or fitted one by 17 meV per atom on average, and by 48 in Cu–Au."}, "notes": ["Neither end member was found to have moments, and the cell was calculated without spin.", "The cell holds only 4 Zn atoms, so it is a rough stand-in for a random alloy.", "The distances are means over each shared site's 12 nearest atoms."], "caution": "Some of these results are doubtful; see the notes after them.", "structure": {"cell": {"a": 3.986}, "sites": [["Pt", "3c", 0, 0.5, 0.5], [{"In": 0.75, "Zn": 0.25}, "1a", 0, 0, 0]], "relaxed_in": "r²SCAN", "starting_structure": "one between the relaxed Pt3In and Pt3Zn, both begun in the structure of Pt3In, which is a measured one from the Crystallography Open Database"}, "values": {"mixing_energy_meV_per_atom": 6.9, "interaction_parameter_eV_per_shared_site": 0.148, "formation_energy_eV_per_atom": -0.409, "density_g_per_cm3": 18.03, "volume_Å3_per_atom": 15.84, "volume_above_vegards_law_percent": 0.1, "mean_nearest_neighbour_distances_Å": {"Pt–In": 2.83, "Pt–Zn": 2.78}}, "ground_state": {"method": "r²SCAN", "program": "dft", "energy_above_hull_meV_per_atom": 7}, "notes_on_the_results": {"notes": ["The mixing energy takes the end members on the cell's own k-points, and would be 6.9 meV per atom with them on their usual meshes. In our tests on small cells of metals, the k-points left errors of up to 4 meV per atom in the mixing energy.", "The structure is the supercell's average, in Pt3In's symmetry, and the atoms lie up to 0.07 Å from its sites. A learned potential took the relaxation's first steps, and DFT finished it.", "The formation energy is relative to fcc Pt, tetragonal In and hcp Zn.", "Another structure of this formula, one from Alexandria in space group P4/mmm, lies 3 meV per atom below the crystal, which counts as a tie, and has nearly the same volume."]}, "run_times": {"this_property": ["r²SCAN single point, 23 runs: from 2 s (4 atoms, 9×9×9 k-mesh, light settings) to 55 s (8 atoms, 216 k-points, spin-polarised, light settings) on 4 vCPUs, summing to 5.6 min.", "r²SCAN single point (64 atoms, 5×5×5 k-mesh): 58 min on 16 vCPUs (Intel Xeon).", "r²SCAN relaxation, 4 runs (4 atoms, 4 steps): from 5 s (686 k-points) to 48 s (3,456 k-points) on 4 vCPUs (AMD EPYC), summing to 80 s.", "r²SCAN relaxation (64 atoms, 48 k-points, 4 steps): 26 min on 16 vCPUs (AMD EPYC).", "r²SCAN single point with band energies, 2 runs (4 atoms, 686 k-points, bands at 140 k-points): 7 to 8 s each on 4 vCPUs (Intel Xeon).", "r²SCAN single point with density of states (4 atoms, 2,000 k-points): 11 s on 4 vCPUs (Intel Xeon).", "r²SCAN+SOC single point with density of states (4 atoms, 2,000 k-points): 18 s on 16 vCPUs (Intel Xeon).", "The learned potential PET-MAD, first guess at the structure, which DFT may not use (4 atoms): 9 s on 4 vCPUs (Intel Xeon).", "The learned potential PET-MAD, relaxations of the shaken end members, with the choice of their supercell (64 atoms): 29 s on 4 vCPUs (Intel Xeon).", "icet and the learned potential PET-MAD, search for a special quasirandom structure, and its relaxation to start DFT from (64 atoms): 26 s on 4 vCPUs (Intel Xeon).", "Together these used 23 vCPU-hours.", "Of these, the runs added for a random alloy's supercell (methods run: r²SCAN, a learned potential) used 23 vCPU-hours.", "A calculation may also rest on runs that weren't added for it.", "Its runs, timed or not, include those on its pure end members."]}}